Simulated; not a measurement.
{"formula": "La2NiBi4", "space_group": "P-4m2", "property": "Bader charges", "method": {"name": "r²SCAN+rVV10, with Bader's analysis of the density", "program": "our DFT code", "known_error": "In our tests on over 100 crystals, our DFT code's and VASP's mean charges of an element differed by 0.01 e in the median, and by about 0.3 e at most, in perchlorates, where our DFT code's match a calculation with all the electrons."}, "notes": ["Sites are numbered by element in the order of the structure's list, and are given only where an element's atoms differ by 0.05 e or more.", "A Bader charge is not an oxidation state: in a salt it's usually smaller, and in an alloy it also counts how the atoms share the space.", "Our own script averages the atoms' charges, and gives any maximum of the density on a bond between two like atoms of a non-metal or metalloid to those atoms.", "Electrons between the atoms, as in an electride, count as an atom's unless the density has a maximum there.", "The values leave out spin–orbit coupling."], "values": {"mean_charges_e": {"La": 1.47, "Ni": -0.44, "Bi": -0.62}, "charges_of_unlike_sites_e": {"Bi1": -0.55, "Bi2": -0.51, "Bi3": -0.72}, "mean_basin_volumes_Å3": {"La": 23.8, "Ni": 16.1, "Bi": 35.2}}, "structure": {"cell": {"a": 4.546, "c": 9.899}, "sites": [["La", "2g", 0, 0.5, 0.2301], ["Ni", "1a", 0, 0, 0], ["Bi", "1c", 0.5, 0.5, 0.5], ["Bi", "1d", 0, 0, 0.5], ["Bi", "2g", 0, 0.5, 0.8744]], "relaxed_in": "r²SCAN+rVV10", "starting_structure": "a calculated one, made by putting other elements into a structure from the Materials Project or the Crystallography Open Database and relaxing it with the learned potential PET-OMat"}, "ground_state": {"method": "r²SCAN+rVV10", "program": "our DFT code", "energy_above_hull_meV_per_atom": 9, "magnetic_order": "none"}, "run_times": {"this_property": ["Our DFT code, r²SCAN+rVV10 single point with Bader charges (7 atoms, 432 k-points): 38 s on 4 vCPUs (AMD EPYC)."]}}